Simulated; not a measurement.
{"series": "H₂ splitting across the bonds of amorphous Zn₂SiO₄", "what_changes": "the bond", "about": "These values are gathered from the members' own records, and the series may have further members that aren't given here. A pair of members is compared in the methods that have both. The methods disagree on it if two put it in opposite orders, each by more than any stated margin, and it's otherwise too close to tell if one is within that margin. Signs are counted likewise. A percentage is null where the mean size is within the margin. Agreement between methods doesn't show that they're right.", "quantities": [{"quantity": "the lowest top over the free gas, in eV", "methods_and_checks": ["Plane-wave PAW DFT in VASP 6.6.1, at Γ, in periodic amorphous cells with no surface, which a learned potential quenched or annealed and DFT relaxed. The learned potential PET-MAD searched the bonds, and r²SCAN+rVV10 repeated a few. The other methods are single points at its structures. A molecule H–Y splits across a bond M–X, to give M–Y and X–H. It reacts, with no second one to help it, and energies have no zero-point term. A top is a path's highest saddle, and its barrier counts from the lowest minimum found before it, inside the film. A lowest value is among the few bonds that DFT repeated, and a typical one is a mean over about three near the potential's median. Energies over the free gas include the strain of making room in a cell of fixed volume, which a surface would spare, and which can outweigh the bonds' own energies in a dense film or for a large molecule. At a metal, Y usually ends among several cations, of which M is only one and needn't be the nearest, so a film's different bonds can give much the same products. In a silicate X may have no second Si, so that the reaction there cuts no bridge between two Si. These reactions missed our thin check against measurements: the lowest energies of reaction were about 1.1 eV (530%) too low, the measured ones lay between our lowest and typical ones, and one of three orders was wrong. In small molecules all four functionals put such tops about 0.2 eV (15%) under CCSD(T)'s, so their agreement doesn't bound the error. A typical value is also unsure by about 0.2 eV (11 to 27%), from the choice of bonds. In films with a metal, a harder search moved values by up to 0.4 eV (about half their size), and a large molecule's typical ones by far more."], "members": [{"member": "Si–O", "note": "The path's stretches weren't all joined by saddles' own descents, so it may have a further hump.", "r²SCAN+rVV10": 1.16, "r²SCAN": 1.31, "rev-vdW-DF2": 1.07, "PBE0-D3(BJ)": 1.14}, {"member": "Zn–O", "note": "The path's own end is only 0.16 eV under its top, so the way on to the products' lowest form may pass higher.", "r²SCAN+rVV10": 0.0, "r²SCAN": 0.12, "rev-vdW-DF2": 0.05, "PBE0-D3(BJ)": 0.01}], "agreement": {"margin": 0.1, "all methods": {"on_each_member's_sign": {"agree": 1, "disagree": 0, "too_close_to_tell": 1}, "on_each_pair's_order": {"agree": 1, "disagree": 0}}, "r²SCAN against r²SCAN+rVV10": {"on_each_member's_sign": {"agree": 1, "disagree": 0, "too_close_to_tell": 1}, "on_each_pair's_order": {"agree": 1, "disagree": 0}, "mean_difference": 0.135, "mean_absolute_difference_as_percent_of_the_mean_size": 23.3, "mean_absolute_difference_in_changes_between_members_as_percent_of_their_mean_size": 2.6}, "rev-vdW-DF2 against r²SCAN+rVV10": {"on_each_member's_sign": {"agree": 1, "disagree": 0, "too_close_to_tell": 1}, "on_each_pair's_order": {"agree": 1, "disagree": 0}, "mean_difference": -0.02, "mean_absolute_difference_as_percent_of_the_mean_size": 12.1, "mean_absolute_difference_in_changes_between_members_as_percent_of_their_mean_size": 12.1}, "PBE0-D3(BJ) against r²SCAN+rVV10": {"on_each_member's_sign": {"agree": 1, "disagree": 0, "too_close_to_tell": 1}, "on_each_pair's_order": {"agree": 1, "disagree": 0}, "mean_difference": -0.005, "mean_absolute_difference_as_percent_of_the_mean_size": 2.6, "mean_absolute_difference_in_changes_between_members_as_percent_of_their_mean_size": 2.6}}}, {"quantity": "the barrier at the bond with the lowest top, in eV", "methods_and_checks": ["Plane-wave PAW DFT in VASP 6.6.1, at Γ, in periodic amorphous cells with no surface, which a learned potential quenched or annealed and DFT relaxed. The learned potential PET-MAD searched the bonds, and r²SCAN+rVV10 repeated a few. The other methods are single points at its structures. A molecule H–Y splits across a bond M–X, to give M–Y and X–H. It reacts, with no second one to help it, and energies have no zero-point term. A top is a path's highest saddle, and its barrier counts from the lowest minimum found before it, inside the film. A lowest value is among the few bonds that DFT repeated, and a typical one is a mean over about three near the potential's median. Energies over the free gas include the strain of making room in a cell of fixed volume, which a surface would spare, and which can outweigh the bonds' own energies in a dense film or for a large molecule. At a metal, Y usually ends among several cations, of which M is only one and needn't be the nearest, so a film's different bonds can give much the same products. In a silicate X may have no second Si, so that the reaction there cuts no bridge between two Si. These reactions missed our thin check against measurements: the lowest energies of reaction were about 1.1 eV (530%) too low, the measured ones lay between our lowest and typical ones, and one of three orders was wrong. In small molecules all four functionals put such tops about 0.2 eV (15%) under CCSD(T)'s, so their agreement doesn't bound the error. A typical value is also unsure by about 0.2 eV (11 to 27%), from the choice of bonds. In films with a metal, a harder search moved values by up to 0.4 eV (about half their size), and a large molecule's typical ones by far more."], "members": [{"member": "Si–O", "note": "The path's stretches weren't all joined by saddles' own descents, so it may have a further hump.", "r²SCAN+rVV10": 1.19, "r²SCAN": 1.23, "rev-vdW-DF2": 0.95, "PBE0-D3(BJ)": 1.23}, {"member": "Zn–O", "note": "The path's own end is only 0.16 eV under its top, so the way on to the products' lowest form may pass higher.", "r²SCAN+rVV10": 0.28, "r²SCAN": 0.28, "rev-vdW-DF2": 0.27, "PBE0-D3(BJ)": 0.29}], "agreement": {"margin": 0.1, "all methods": {"on_each_member's_sign": {"agree": 2, "disagree": 0}, "on_each_pair's_order": {"agree": 1, "disagree": 0}}, "r²SCAN against r²SCAN+rVV10": {"on_each_member's_sign": {"agree": 2, "disagree": 0}, "on_each_pair's_order": {"agree": 1, "disagree": 0}, "mean_difference": 0.02, "mean_absolute_difference_as_percent_of_the_mean_size": 2.7, "mean_absolute_difference_in_changes_between_members_as_percent_of_their_mean_size": 4.4}, "rev-vdW-DF2 against r²SCAN+rVV10": {"on_each_member's_sign": {"agree": 2, "disagree": 0}, "on_each_pair's_order": {"agree": 1, "disagree": 0}, "mean_difference": -0.125, "mean_absolute_difference_as_percent_of_the_mean_size": 17.0, "mean_absolute_difference_in_changes_between_members_as_percent_of_their_mean_size": 25.3}, "PBE0-D3(BJ) against r²SCAN+rVV10": {"on_each_member's_sign": {"agree": 2, "disagree": 0}, "on_each_pair's_order": {"agree": 1, "disagree": 0}, "mean_difference": 0.025, "mean_absolute_difference_as_percent_of_the_mean_size": 3.4, "mean_absolute_difference_in_changes_between_members_as_percent_of_their_mean_size": 3.3}}}, {"quantity": "the lowest energy of reaction, in eV", "methods_and_checks": ["Plane-wave PAW DFT in VASP 6.6.1, at Γ, in periodic amorphous cells with no surface, which a learned potential quenched or annealed and DFT relaxed. The learned potential PET-MAD searched the bonds, and r²SCAN+rVV10 repeated a few. The other methods are single points at its structures. A molecule H–Y splits across a bond M–X, to give M–Y and X–H. It reacts, with no second one to help it, and energies have no zero-point term. A top is a path's highest saddle, and its barrier counts from the lowest minimum found before it, inside the film. A lowest value is among the few bonds that DFT repeated, and a typical one is a mean over about three near the potential's median. Energies over the free gas include the strain of making room in a cell of fixed volume, which a surface would spare, and which can outweigh the bonds' own energies in a dense film or for a large molecule. At a metal, Y usually ends among several cations, of which M is only one and needn't be the nearest, so a film's different bonds can give much the same products. In a silicate X may have no second Si, so that the reaction there cuts no bridge between two Si. These reactions missed our thin check against measurements: the lowest energies of reaction were about 1.1 eV (530%) too low, the measured ones lay between our lowest and typical ones, and one of three orders was wrong. In small molecules all four functionals put such tops about 0.2 eV (15%) under CCSD(T)'s, so their agreement doesn't bound the error. A typical value is also unsure by about 0.2 eV (11 to 27%), from the choice of bonds. In films with a metal, a harder search moved values by up to 0.4 eV (about half their size), and a large molecule's typical ones by far more."], "members": [{"member": "Si–O", "note": "H₂ might instead reduce the cations, with both H on O, which wasn't searched, and may end far lower.", "r²SCAN+rVV10": 0.22, "r²SCAN": 0.34, "rev-vdW-DF2": 0.28, "PBE0-D3(BJ)": 0.16}, {"member": "Zn–O", "note": "H₂ might instead reduce the cations, with both H on O, which wasn't searched, and may end far lower.", "r²SCAN+rVV10": -0.67, "r²SCAN": -0.53, "rev-vdW-DF2": -0.64, "PBE0-D3(BJ)": -0.66}], "agreement": {"margin": 0.1, "all methods": {"on_each_member's_sign": {"agree": 2, "disagree": 0}, "on_each_pair's_order": {"agree": 1, "disagree": 0}}, "r²SCAN against r²SCAN+rVV10": {"on_each_member's_sign": {"agree": 2, "disagree": 0}, "on_each_pair's_order": {"agree": 1, "disagree": 0}, "mean_difference": 0.13, "mean_absolute_difference_as_percent_of_the_mean_size": 29.2, "mean_absolute_difference_in_changes_between_members_as_percent_of_their_mean_size": 2.2}, "rev-vdW-DF2 against r²SCAN+rVV10": {"on_each_member's_sign": {"agree": 2, "disagree": 0}, "on_each_pair's_order": {"agree": 1, "disagree": 0}, "mean_difference": 0.045, "mean_absolute_difference_as_percent_of_the_mean_size": 10.1, "mean_absolute_difference_in_changes_between_members_as_percent_of_their_mean_size": 3.4}, "PBE0-D3(BJ) against r²SCAN+rVV10": {"on_each_member's_sign": {"agree": 2, "disagree": 0}, "on_each_pair's_order": {"agree": 1, "disagree": 0}, "mean_difference": -0.025, "mean_absolute_difference_as_percent_of_the_mean_size": 7.9, "mean_absolute_difference_in_changes_between_members_as_percent_of_their_mean_size": 7.9}}}, {"quantity": "a typical top over the free gas, in eV", "methods_and_checks": ["Plane-wave PAW DFT in VASP 6.6.1, at Γ, in periodic amorphous cells with no surface, which a learned potential quenched or annealed and DFT relaxed. The learned potential PET-MAD searched the bonds, and r²SCAN+rVV10 repeated a few. The other methods are single points at its structures. A molecule H–Y splits across a bond M–X, to give M–Y and X–H. It reacts, with no second one to help it, and energies have no zero-point term. A top is a path's highest saddle, and its barrier counts from the lowest minimum found before it, inside the film. A lowest value is among the few bonds that DFT repeated, and a typical one is a mean over about three near the potential's median. Energies over the free gas include the strain of making room in a cell of fixed volume, which a surface would spare, and which can outweigh the bonds' own energies in a dense film or for a large molecule. At a metal, Y usually ends among several cations, of which M is only one and needn't be the nearest, so a film's different bonds can give much the same products. In a silicate X may have no second Si, so that the reaction there cuts no bridge between two Si. These reactions missed our thin check against measurements: the lowest energies of reaction were about 1.1 eV (530%) too low, the measured ones lay between our lowest and typical ones, and one of three orders was wrong. In small molecules all four functionals put such tops about 0.2 eV (15%) under CCSD(T)'s, so their agreement doesn't bound the error. A typical value is also unsure by about 0.2 eV (11 to 27%), from the choice of bonds. In films with a metal, a harder search moved values by up to 0.4 eV (about half their size), and a large molecule's typical ones by far more."], "members": [{"member": "Si–O", "note": "It's over 3 bonds. The potential found a path of this reaction's own at only 12 of 24 random bonds. M and X stay bonded at 2 of them. A doubt at one of them: The path's stretches weren't all joined by saddles' own descents, so it may have a further hump. The path's own end is only 0.20 eV under its top, so the way on to the products' lowest form may pass higher.", "r²SCAN+rVV10": 1.99, "r²SCAN": 2.12, "rev-vdW-DF2": 1.95, "PBE0-D3(BJ)": 1.95}, {"member": "Zn–O", "note": "It's over 3 bonds. A doubt at one of them: The path's own end is only 0.19 eV under its top, so the way on to the products' lowest form may pass higher.", "r²SCAN+rVV10": 1.71, "r²SCAN": 1.83, "rev-vdW-DF2": 1.87, "PBE0-D3(BJ)": 1.66}], "agreement": {"margin": 0.1, "all methods": {"on_each_member's_sign": {"agree": 2, "disagree": 0}, "on_each_pair's_order": {"agree": 0, "disagree": 0, "too_close_to_tell": 1}}, "r²SCAN against r²SCAN+rVV10": {"on_each_member's_sign": {"agree": 2, "disagree": 0}, "on_each_pair's_order": {"agree": 1, "disagree": 0}, "mean_difference": 0.125, "mean_absolute_difference_as_percent_of_the_mean_size": 6.8, "mean_absolute_difference_in_changes_between_members_as_percent_of_their_mean_size": 3.6}, "rev-vdW-DF2 against r²SCAN+rVV10": {"on_each_member's_sign": {"agree": 2, "disagree": 0}, "on_each_pair's_order": {"agree": 0, "disagree": 0, "too_close_to_tell": 1}, "mean_difference": 0.06, "mean_absolute_difference_as_percent_of_the_mean_size": 5.4, "mean_absolute_difference_in_changes_between_members_as_percent_of_their_mean_size": 71.4}, "PBE0-D3(BJ) against r²SCAN+rVV10": {"on_each_member's_sign": {"agree": 2, "disagree": 0}, "on_each_pair's_order": {"agree": 1, "disagree": 0}, "mean_difference": -0.045, "mean_absolute_difference_as_percent_of_the_mean_size": 2.4, "mean_absolute_difference_in_changes_between_members_as_percent_of_their_mean_size": 3.6}}}, {"quantity": "a typical energy of reaction, in eV", "methods_and_checks": ["Plane-wave PAW DFT in VASP 6.6.1, at Γ, in periodic amorphous cells with no surface, which a learned potential quenched or annealed and DFT relaxed. The learned potential PET-MAD searched the bonds, and r²SCAN+rVV10 repeated a few. The other methods are single points at its structures. A molecule H–Y splits across a bond M–X, to give M–Y and X–H. It reacts, with no second one to help it, and energies have no zero-point term. A top is a path's highest saddle, and its barrier counts from the lowest minimum found before it, inside the film. A lowest value is among the few bonds that DFT repeated, and a typical one is a mean over about three near the potential's median. Energies over the free gas include the strain of making room in a cell of fixed volume, which a surface would spare, and which can outweigh the bonds' own energies in a dense film or for a large molecule. At a metal, Y usually ends among several cations, of which M is only one and needn't be the nearest, so a film's different bonds can give much the same products. In a silicate X may have no second Si, so that the reaction there cuts no bridge between two Si. These reactions missed our thin check against measurements: the lowest energies of reaction were about 1.1 eV (530%) too low, the measured ones lay between our lowest and typical ones, and one of three orders was wrong. In small molecules all four functionals put such tops about 0.2 eV (15%) under CCSD(T)'s, so their agreement doesn't bound the error. A typical value is also unsure by about 0.2 eV (11 to 27%), from the choice of bonds. In films with a metal, a harder search moved values by up to 0.4 eV (about half their size), and a large molecule's typical ones by far more."], "members": [{"member": "Si–O", "note": "It's over 3 bonds. The potential found a path of this reaction's own at only 12 of 24 random bonds. M and X stay bonded at 2 of them.", "r²SCAN+rVV10": 1.14, "r²SCAN": 1.27, "rev-vdW-DF2": 1.17, "PBE0-D3(BJ)": 1.08}, {"member": "Zn–O", "note": "It's over 3 bonds.", "r²SCAN+rVV10": 1.44, "r²SCAN": 1.56, "rev-vdW-DF2": 1.54, "PBE0-D3(BJ)": 1.38}], "agreement": {"margin": 0.1, "all methods": {"on_each_member's_sign": {"agree": 2, "disagree": 0}, "on_each_pair's_order": {"agree": 1, "disagree": 0}}, "r²SCAN against r²SCAN+rVV10": {"on_each_member's_sign": {"agree": 2, "disagree": 0}, "on_each_pair's_order": {"agree": 1, "disagree": 0}, "mean_difference": 0.125, "mean_absolute_difference_as_percent_of_the_mean_size": 9.7, "mean_absolute_difference_in_changes_between_members_as_percent_of_their_mean_size": 3.3}, "rev-vdW-DF2 against r²SCAN+rVV10": {"on_each_member's_sign": {"agree": 2, "disagree": 0}, "on_each_pair's_order": {"agree": 1, "disagree": 0}, "mean_difference": 0.065, "mean_absolute_difference_as_percent_of_the_mean_size": 5.0, "mean_absolute_difference_in_changes_between_members_as_percent_of_their_mean_size": 23.3}, "PBE0-D3(BJ) against r²SCAN+rVV10": {"on_each_member's_sign": {"agree": 2, "disagree": 0}, "on_each_pair's_order": {"agree": 1, "disagree": 0}, "mean_difference": -0.06, "mean_absolute_difference_as_percent_of_the_mean_size": 4.7, "mean_absolute_difference_in_changes_between_members_as_percent_of_their_mean_size": 0.0}}}]}